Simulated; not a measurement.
{"formula": "Mg2HgZnS4", "space_group": "I-42m", "property": "orbital make-up of the electronic states", "method": {"name": "r²SCAN, with Löwdin's projections of the states", "program": "our DFT code", "known_error": "In our tests on 61 crystals, our DFT code and VASP agreed within 0.05 eV on a centre and 1 point on a share nine times in ten, but another choice of orbitals often changes a share by 10 to 60% of itself, and typically moves a centre by 0.1 eV, or by 0.3 for an early metal's d and 0.7 for a metal's p."}, "notes": ["Our DFT code projects the states on free atoms' orbitals, made orthogonal by Löwdin's method, and our own script averages over energy, so counts and shares are approximate.", "A shell's centre is the mean energy of the middle 80% of its filled states, over all its element's atoms, and its marks are the means around their 10% and 90% points. Its count includes its share of the bonds, so a formally empty shell has one too.", "In our tests against measurement (in arXiv:1505.05245 and arXiv:2007.11150), r²SCAN put the d states of Zn and Cd 1.6 to 3.2 eV too high.", "Energies are from the valence-band top, and states are counted down to −17 eV. A shell may have gaps between its marks, so its centre is a mean and needn't be a level. Weight in a distant band can pull a mark far out, and the centre too.", "The shares of the highest filled and the lowest empty state are means over any states that are degenerate with them. Those within 0.3 eV can differ, since a flatter band nearby can outweigh that state.", "These states are calculated without spin–orbit coupling, which would split Hg 5d.", "The remaining notes are on the crystal's structure and ground state.", "The gap in r²SCAN is typically 20 to 30% too narrow, by our tests."], "caution": "Some of these results are doubtful; see the notes after them.", "structure": {"cell": {"a": 5.691, "c": 11.155}, "sites": [["Mg", "4d", 0, 0.5, 0.25], ["Hg", "2a", 0, 0, 0], ["Zn", "2b", 0, 0, 0.5], ["S", "8i", 0.2326, 0.2326, 0.374]], "relaxed_in": "r²SCAN", "starting_structure": "a calculated one from the Alexandria database"}, "values": {"filled_shells": {"Hg 5d": {"electrons_per_atom": 10.0, "centre_eV": -5.83, "lower_mark_eV": -6.1, "upper_mark_eV": -4.2}, "Zn 3d": {"electrons_per_atom": 10.0, "centre_eV": -5.68, "lower_mark_eV": -6.0, "upper_mark_eV": -5.0}, "S 3p": {"electrons_per_atom": 5.3, "centre_eV": -1.89, "lower_mark_eV": -4.5, "upper_mark_eV": -0.5}}, "shares_within_0.3_eV_of_the_valence_band_top_percent": {"S 3p": 89, "Hg 5d": 5, "Zn 3d": 3, "the rest": 3}, "shares_within_0.3_eV_of_the_conduction_band_bottom_percent": {"S 3p": 19, "the rest": 80}, "shares_of_the_highest_filled_state_percent": {"S 3p": 90, "Hg 5d": 5, "Zn 3d": 3, "the rest": 2}, "shares_of_the_lowest_empty_state_percent": {"S 3p": 14, "the rest": 86}}, "ground_state": {"method": "r²SCAN", "program": "our DFT code", "energy_above_hull_meV_per_atom": 29, "magnetic_order": "none"}, "notes_on_the_results": {"notes": ["The rest of the states lies in shells that aren't named, such as most elements' outer s, or in no orbital, as between the atoms. At the conduction-band bottom it is so large that the named shells are a poor description. Most metals' empty p shells aren't projected on, so their neighbours' counts and shares take in part of that weight."]}, "run_times": {"this_property": ["Our DFT code, r²SCAN single point with density of states (8 atoms, 5×5×5 k-mesh, 11×11×11 k-mesh for the density of states): 9 s on 16 vCPUs (AMD EPYC)."]}}